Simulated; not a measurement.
{"material": "P6/mmm YB₂(10-11) on R-3m Y₂C(0001)", "family": "joints between two conductors", "design": {"substrate": "Y2C", "film": "YB2", "fit": 1}, "method": "One abrupt interface between two stoichiometric slabs in vacuum, at 0 K, with the film strained to the substrate. Indices are on the axes of each space group's standard setting. Each crystal was relaxed beforehand in r²SCAN+rVV10 in VASP. The learned potential PET-MAD ranked its faces and endings, and with D3 chose the arrangement, and but for magnetic metals and some other magnets set the film's thinning and inner displacements and each slab's far face, which DFT holds as they are. r²SCAN+rVV10 in our DFT code (PAW, 480 eV, dipole correction) relaxed up to 6 Å on each side of the interface, and the same atoms of each slab alone, for up to three pairs of endings. The values are those of the pair with the highest work of separation less the cost of its two cuts, which is the potential's less what the bare slabs gain in DFT.", "check_against_measurements": {"summary": "The works were compared with published values for 30 pairs. The 6 pairs of solid elements, whose values rest on estimated surface energies, were 0.27 J/m² off (root mean square), but the 24 of a metal on a carbide, nitride or boride, mostly measured as liquid drops and then raised by 28% (the median by which the solid metals' calculated surface energies exceed their liquids' measured surface tensions), were 1.3 J/m² too high on average, and their differences hardly beat predicting none (1.15 against 1.26 J/m²). The work functions of 41 faces, nearly all of elements, were 0.31 eV off, and 0.11 eV too low on average. Works between other compounds, and the distance, are unchecked. About a fifth of the library was added after this comparison: most of its magnets, ordered alloys and semimetals, every crystal of over 24 atoms, and those with Pr, Nd or a noble gas.", "properties": {"work of separation": {"bar": "missed, with an error in a change of 1.18 J/m², against a bar of 0.45 and 1.44 for predicting no change", "least_change_taken_as_resolved": "1.45 J/m²"}, "contact potential": {"bar": "missed, with an error in a change of 0.41 eV, against a bar of 0.30 and 0.82 for predicting no change", "least_change_taken_as_resolved": "0.45 eV"}}}, "warnings": ["Nothing tests how far the two crystals would react in time, or whether this interface could be grown. Other faces, endings or oxygen contents can give very different values."], "substrate": {"formula": "Y2C", "space_group": "R-3m", "lattice_lengths_A": [3.61, 3.61, 18.305], "face": "(0001)", "cells_in_the_ending": 1, "outer_planes_before_relaxing": "Y, C at 1.3 Å, Y at 2.7 Å", "on_the_relaxed_bare_face": "each element's outermost atom lies at a depth of 0.0 Å for Y and 1.2 Å for C", "bare_work_function_eV": 4.02}, "film": {"formula": "YB2", "space_group": "P6/mmm", "lattice_lengths_A": [3.296, 3.296, 3.86], "face": "(10-11)", "cells_in_the_ending": 1, "outer_planes_before_relaxing": "B, Y at 0.4 Å, B at 0.8 Å, B at 2.3 Å", "on_the_relaxed_bare_face": "each element's outermost atom lies at a depth of 0.0 Å for Y and 0.0 Å for B", "note": "The lattice lengths are the unstrained crystal's, and the bare levels the strained film's.", "bare_work_function_eV": 3.32}, "fit": "5 cells of YB₂(10-11) on 7 of Y₂C(0001), with [4-51-3] along [41-50], in 79.0 Å² and 132 atoms; the film is strained by +0.4% and −0.5% in the plane and +0.1% along its normal", "values": {"work_of_separation_J_per_m2": 2.1, "shortest_distance_across_A": 2.73, "contact_potential_eV": -0.7}, "standard_errors": {}, "definitions": {"work_of_separation_J_per_m2": "The energy to part the interface into two relaxed slabs, with the film still strained.", "shortest_distance_across_A": "The shortest distance between an atom of the substrate and one of the film.", "contact_potential_eV": "The film's work function less the substrate's, on the bare faces that join."}, "search": ["the learned potential PET-MAD, with D3's dispersion, relaxed 32 placings, and has a work of separation of 2.33 J/m² for this one", "Y₂C ends, before relaxing and in one cell of its face, in Y, C at 1.3 Å, Y at 2.7 Å", "YB₂ ends, before relaxing and in one cell of its face, in B, Y at 0.4 Å, B at 0.8 Å, B at 2.3 Å"], "other_endings": [], "bonding": "shortest distance across 2.73 Å (B–Y, the film's atom first); contacts within 1.17 times their covalent radii and 0.7 Å of both atoms' shortest: B–Y 16.5 per nm² at 2.73–3.21 Å, Y–Y 11.4 per nm² at 3.10–3.70 Å", "structure": {"cell_A": [[-1.805, 9.38, 0.0], [-7.22, -6.253, 0.0], [0.0, 0.0, 38.4]], "symbols": "Y C Y Y C Y Y C Y Y C Y Y C Y Y C Y Y C Y Y C Y Y C Y Y C Y Y C Y Y C Y Y C Y Y C Y B Y B B Y B B Y B B Y B B Y B B Y B B Y B B Y B B Y B B Y B B Y B B Y B B Y B B Y B B Y B B Y B B Y B B Y B B Y B B Y B B Y B B Y B B Y B B Y B B Y B B Y B B Y B B Y B B Y B B Y B", "substrate_atoms": 42, "positions_from_the_learned_potential_A": [[-5.4, -1.03, 7.65], [-3.6, -2.07, 8.95], [-5.4, -3.11, 10.33], [-3.6, -2.09, 13.7], [-5.45, -3.1, 15.0], [-5.44, -1.03, 16.29], [-7.2, 2.1, 7.65], [-5.4, 1.06, 8.95], [-7.2, 0.01, 10.33], [-5.45, 1.05, 13.67], [-7.23, 0.04, 15.11], [-7.17, 2.18, 16.4], [-3.59, 2.1, 7.65], [-1.79, 1.06, 8.95], [-3.59, 0.01, 10.33], [-1.79, 1.06, 13.9], [-3.66, -0.01, 15.0], [-3.73, 1.96, 16.46], [-5.4, 5.22, 7.65], [-3.6, 4.18, 8.95], [-5.4, 3.14, 10.33], [-3.59, 4.16, 13.81], [-5.47, 3.11, 14.98], [-5.52, 5.15, 16.32], [-7.2, -4.16, 7.65], [-7.21, 4.18, 8.95], [-9.01, 3.14, 10.33], [-7.3, 4.18, 13.71], [-0.01, 0.03, 15.28], [-7.12, -4.0, 16.56], [-1.79, 5.22, 7.65], [-7.21, -2.07, 8.95], [-1.79, 3.14, 10.33], [-7.3, -2.06, 13.77], [-1.85, 3.13, 15.28], [-1.76, 5.26, 16.59], [-1.79, -1.03, 7.65], [-1.79, 7.31, 8.95], [-3.59, 6.27, 10.33], [-1.84, 7.32, 13.83], [-3.67, 6.25, 15.09], [-1.85, -1.15, 16.57], [-2.0, 7.15, 30.71], [-2.88, -2.36, 30.75], [-0.86, -0.61, 30.24], [-4.27, 5.19, 28.7], [-2.28, 6.92, 28.26], [-3.14, -2.58, 27.97], [-2.29, -1.85, 26.4], [-0.27, -0.09, 26.02], [-2.58, 6.66, 25.64], [-1.73, 7.39, 24.11], [-2.6, -2.12, 23.72], [-0.58, -0.37, 23.35], [-4.07, 5.37, 21.81], [-2.05, 7.12, 21.44], [-2.92, -2.39, 21.06], [-2.05, -1.61, 19.47], [-4.32, 5.13, 19.19], [-2.36, 6.86, 18.85], [-2.36, 0.27, 30.71], [-5.05, 0.14, 30.75], [-3.03, 1.89, 30.24], [-4.63, -1.69, 28.7], [-2.64, 0.04, 28.26], [-5.3, -0.08, 27.97], [-4.46, 0.65, 26.4], [-2.43, 2.41, 26.02], [-2.94, -0.22, 25.64], [-2.09, 0.51, 24.11], [-4.77, 0.38, 23.72], [-2.75, 2.14, 23.35], [-4.43, -1.51, 21.81], [-2.41, 0.24, 21.45], [-5.1, 0.1, 21.07], [-4.21, 0.87, 19.46], [-4.69, -1.8, 19.19], [-2.76, -0.0, 18.86], [-4.89, -4.1, 30.71], [-7.58, -4.24, 30.75], [-5.56, -2.49, 30.24], [-7.16, -6.06, 28.7], [-5.17, -4.34, 28.26], [-0.61, 1.8, 27.97], [-6.98, -3.72, 26.4], [-4.96, -1.97, 26.02], [-5.47, -4.6, 25.64], [-4.62, -3.86, 24.11], [-7.29, -3.99, 23.72], [-5.27, -2.25, 23.34], [-6.96, -5.89, 21.81], [-4.94, -4.15, 21.42], [-0.4, 1.98, 21.06], [-6.76, -3.54, 19.47], [-7.23, -6.13, 19.18], [-5.27, -4.44, 18.83], [-4.53, 2.78, 30.71], [-7.22, 2.64, 30.75], [-5.2, 4.39, 30.24], [-6.8, 0.82, 28.7], [-4.81, 2.54, 28.26], [-7.47, 2.42, 27.97], [-6.62, 3.15, 26.4], [-4.6, 4.91, 26.02], [-5.11, 2.28, 25.64], [-4.26, 3.01, 24.11], [-6.93, 2.89, 23.72], [-4.91, 4.64, 23.34], [-6.6, 0.98, 21.81], [-4.58, 2.74, 21.45], [-7.27, 2.59, 21.07], [-6.39, 3.34, 19.46], [-6.85, 0.72, 19.19], [-4.93, 2.47, 18.89], [-7.06, -1.6, 30.71], [-2.52, 4.52, 30.75], [-7.72, 0.01, 30.24], [-2.1, 2.69, 28.7], [-7.33, -1.84, 28.26], [-2.78, 4.3, 27.97], [-1.93, 5.03, 26.4], [-7.13, 0.53, 26.02], [-7.63, -2.1, 25.64], [-6.78, -1.36, 24.11], [-2.24, 4.76, 23.72], [-7.44, 0.25, 23.35], [-1.9, 2.87, 21.81], [-7.1, -1.64, 21.43], [-2.56, 4.49, 21.06], [-1.69, 5.25, 19.47], [-2.17, 2.66, 19.18], [-7.41, -1.94, 18.82]], "relaxed_positions_A": [[-5.4, -1.03, 7.65], [-3.6, -2.07, 8.95], [-5.4, -3.11, 10.33], [-3.57, -2.1, 13.68], [-5.42, -3.12, 14.97], [-5.41, -1.03, 16.25], [-7.2, 2.1, 7.65], [-5.4, 1.06, 8.95], [-7.2, 0.01, 10.33], [-5.41, 1.05, 13.65], [-7.2, 0.03, 15.08], [-7.15, 2.2, 16.36], [-3.59, 2.1, 7.65], [-1.79, 1.06, 8.95], [-3.59, 0.01, 10.33], [-1.77, 1.04, 13.81], [-3.63, -0.02, 14.98], [-3.66, 1.92, 16.45], [-5.4, 5.22, 7.65], [-3.6, 4.18, 8.95], [-5.4, 3.14, 10.33], [-3.56, 4.15, 13.77], [-5.44, 3.1, 14.95], [-5.48, 5.12, 16.29], [-7.2, -4.16, 7.65], [-7.21, 4.18, 8.95], [-9.01, 3.14, 10.33], [-7.27, 4.18, 13.67], [0.02, 0.02, 15.17], [-7.13, -4.01, 16.5], [-1.79, 5.22, 7.65], [-7.21, -2.07, 8.95], [-1.79, 3.14, 10.33], [-7.28, -2.07, 13.72], [-1.81, 3.12, 15.16], [-1.75, 5.26, 16.56], [-1.79, -1.03, 7.65], [-1.79, 7.31, 8.95], [-3.59, 6.27, 10.33], [-1.82, 7.31, 13.79], [-3.63, 6.24, 15.07], [-1.81, -1.15, 16.54], [-2.01, 7.17, 30.66], [-2.89, -2.34, 30.7], [-0.87, -0.6, 30.19], [-4.28, 5.21, 28.65], [-2.29, 6.93, 28.21], [-3.15, -2.56, 27.92], [-2.3, -1.83, 26.35], [-0.27, -0.08, 25.97], [-2.59, 6.67, 25.59], [-1.74, 7.41, 24.06], [-2.61, -2.1, 23.67], [-0.59, -0.35, 23.3], [-4.08, 5.38, 21.78], [-2.06, 7.14, 21.41], [-2.94, -2.38, 21.01], [-2.06, -1.62, 19.46], [-4.35, 5.13, 19.18], [-2.39, 6.86, 18.81], [-2.37, 0.29, 30.66], [-5.06, 0.16, 30.7], [-3.04, 1.91, 30.19], [-4.64, -1.67, 28.65], [-2.65, 0.06, 28.21], [-5.31, -0.06, 27.92], [-4.46, 0.67, 26.35], [-2.44, 2.42, 25.97], [-2.95, -0.2, 25.59], [-2.1, 0.53, 24.06], [-4.77, 0.4, 23.67], [-2.76, 2.15, 23.3], [-4.44, -1.5, 21.77], [-2.43, 0.26, 21.41], [-5.11, 0.11, 21.01], [-4.24, 0.87, 19.42], [-4.71, -1.79, 19.17], [-2.79, 0.0, 18.82], [-4.9, -4.08, 30.66], [-7.58, -4.22, 30.7], [-5.56, -2.47, 30.19], [-7.16, -6.04, 28.65], [-5.17, -4.32, 28.21], [-0.62, 1.82, 27.92], [-6.99, -3.71, 26.35], [-4.97, -1.95, 25.97], [-5.47, -4.58, 25.59], [-4.62, -3.85, 24.06], [-7.3, -3.97, 23.67], [-5.28, -2.23, 23.3], [-6.98, -5.88, 21.78], [-4.95, -4.14, 21.39], [-0.42, 1.98, 21.01], [-6.77, -3.53, 19.46], [-7.25, -6.13, 19.15], [-5.3, -4.43, 18.78], [-4.54, 2.79, 30.66], [-7.22, 2.66, 30.7], [-5.2, 4.41, 30.19], [-6.8, 0.83, 28.65], [-4.81, 2.56, 28.21], [-7.48, 2.44, 27.92], [-6.63, 3.17, 26.35], [-4.61, 4.93, 25.97], [-5.11, 2.3, 25.59], [-4.26, 3.03, 24.06], [-6.94, 2.9, 23.67], [-4.92, 4.65, 23.3], [-6.62, 1.0, 21.77], [-4.59, 2.76, 21.4], [-7.28, 2.6, 21.02], [-6.41, 3.35, 19.43], [-6.89, 0.71, 19.16], [-4.97, 2.49, 18.82], [-7.06, -1.58, 30.66], [-2.53, 4.54, 30.7], [-7.73, 0.03, 30.19], [-2.11, 2.71, 28.65], [-7.34, -1.82, 28.21], [-2.78, 4.32, 27.92], [-1.94, 5.05, 26.35], [-7.13, 0.55, 25.97], [-7.64, -2.08, 25.59], [-6.79, -1.34, 24.06], [-2.25, 4.78, 23.67], [-7.45, 0.27, 23.3], [-1.92, 2.88, 21.78], [-7.11, -1.63, 21.39], [-2.58, 4.5, 21.01], [-1.71, 5.26, 19.47], [-2.18, 2.66, 19.17], [-7.42, -1.94, 18.77]], "largest_force_eV_per_A": 0.043}, "run_times": ["structure search with the learned potential PET-MAD and D3 (132 atoms): 224 s on 16 vCPUs (AMD EPYC).", "r²SCAN+rVV10 relaxation of a slab in our DFT code, 2 runs (90 to 132 atoms): 74 to 114 s each on 16 vCPUs (Intel Xeon).", "r²SCAN+rVV10 single point of a slab in our DFT code, 2 runs (90 to 132 atoms): 92 to 334 s each on 16 vCPUs (Intel Xeon).", "r²SCAN+rVV10 relaxation of a slab in our DFT code (42 atoms): 74 s on 16 vCPUs (AMD EPYC).", "r²SCAN+rVV10 single point of a slab in our DFT code (42 atoms): 113 s on 16 vCPUs (Intel Xeon)."]}